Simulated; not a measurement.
{"series": "Planar faults in 6H-SiC", "what_changes": "the fault or slip", "about": "These values are gathered from the members' own records, and the series may have further members that aren't given here. A pair of members is compared in the methods that have both. The methods disagree on it if two put it in opposite orders, each by more than any stated margin, and it's otherwise too close to tell if one is within that margin. Signs are counted likewise. A percentage is null where the mean size is within the margin. Agreement between methods doesn't show that they're right.", "quantities": [{"quantity": "the fault's energy, in mJ/m²", "methods_and_checks": ["r²SCAN relaxed a member in the DFT code, with plane waves and PAW, and any other functional is a single point on that structure, scaled to its own volume but for HSE06 and TASK. Against measured intrinsic, I2 and single Shockley faults in 20 semiconductors, the median error was 10% (6 mJ/m²) in r²SCAN, 11% in HSE06, 18% in PBEsol and 29% in LDA. r²SCAN missed by a factor of 1.7 to 4.6 in ZnO, where it was low, and in GaN, InN, BeO, ZnS and ZnSe, where it was high. Other stackings' energies weren't checked."], "members": [{"member": "double Shockley stacking fault (5,1) on (0 0 0 1)", "r2SCAN": 20.2, "HSE06": 19.4, "PBEsol": 24.3, "LDA": 24.7}, {"member": "single Shockley stacking fault (2,4) on (0 0 0 1)", "r2SCAN": 2.3, "HSE06": 2.0, "PBEsol": 3.0, "LDA": 3.0}, {"member": "single Shockley stacking fault (4,2) on (0 0 0 1)", "r2SCAN": 2.3, "HSE06": 2.0, "PBEsol": 3.0, "LDA": 3.0}, {"member": "stacking fault (2,3) on (0 0 0 1)", "r2SCAN": 1.6, "HSE06": -0.3, "PBEsol": -1.3, "LDA": -1.0}, {"member": "stacking fault (4,3) on (0 0 0 1)", "r2SCAN": 0.6, "HSE06": 2.1, "PBEsol": 4.2, "LDA": 4.0}, {"member": "triple Shockley stacking fault (9,3) on (0 0 0 1)", "r2SCAN": 5.9, "HSE06": 15.1, "PBEsol": 28.7, "LDA": 27.2}], "agreement": {"margin": 2.0, "all methods": {"on_each_member's_sign": {"agree": 2, "disagree": 0, "too_close_to_tell": 4}, "on_each_pair's_order": {"agree": 8, "disagree": 1, "too_close_to_tell": 6}}, "HSE06 against r2SCAN": {"on_each_member's_sign": {"agree": 2, "disagree": 0, "too_close_to_tell": 4}, "on_each_pair's_order": {"agree": 9, "disagree": 0, "too_close_to_tell": 6}, "mean_difference": 1.23, "mean_absolute_difference_as_percent_of_the_mean_size": 42.6, "mean_absolute_difference_in_changes_between_members_as_percent_of_their_mean_size": 56.3}, "PBEsol against r2SCAN": {"on_each_member's_sign": {"agree": 4, "disagree": 0, "too_close_to_tell": 2}, "on_each_pair's_order": {"agree": 8, "disagree": 1, "too_close_to_tell": 6}, "mean_difference": 4.83, "mean_absolute_difference_as_percent_of_the_mean_size": 105.8, "mean_absolute_difference_in_changes_between_members_as_percent_of_their_mean_size": 127.7}, "LDA against r2SCAN": {"on_each_member's_sign": {"agree": 4, "disagree": 0, "too_close_to_tell": 2}, "on_each_pair's_order": {"agree": 8, "disagree": 1, "too_close_to_tell": 6}, "mean_difference": 4.67, "mean_absolute_difference_as_percent_of_the_mean_size": 100.9, "mean_absolute_difference_in_changes_between_members_as_percent_of_their_mean_size": 120.5}}}, {"quantity": "the narrowing of the gap in the repeated cell, in eV", "methods_and_checks": ["Repeating the fault confines an edge that it doesn't bind, which lessens a narrowing or makes it negative. A lone fault has no such part. r²SCAN relaxed a member in the DFT code, with plane waves and PAW, and any other functional is a single point on that structure, scaled to its own volume but for HSE06 and TASK. Against 12 measured falls of an exciton's energy at stacking faults, HSE06's narrowing had a median error of 23% (0.03 eV). It was within 15% for six of seven faults in 4H-SiC and 78% too large for the (4,1) fault, and 31 to 52% too small in GaN, ZnO and GaAs. Other boundaries' levels weren't checked. Cells half as long again moved five narrowings by 0.02 eV (14%) on average, and more than doubled 3C-SiC's, which is polar."], "members": [{"member": "double Shockley stacking fault (5,1) on (0 0 0 1)", "HSE06": 0.354, "r2SCAN": 0.345, "TASK": 0.369}, {"member": "single Shockley stacking fault (2,4) on (0 0 0 1)", "HSE06": 0.173, "r2SCAN": 0.169, "TASK": 0.176}, {"member": "single Shockley stacking fault (4,2) on (0 0 0 1)", "HSE06": 0.199, "r2SCAN": 0.194, "TASK": 0.204}, {"member": "stacking fault (2,3) on (0 0 0 1)", "HSE06": 0.026, "r2SCAN": 0.027, "TASK": 0.021}, {"member": "stacking fault (4,3) on (0 0 0 1)", "HSE06": 0.179, "r2SCAN": 0.174, "TASK": 0.185}, {"member": "triple Shockley stacking fault (9,3) on (0 0 0 1)", "HSE06": 0.607, "r2SCAN": 0.592, "TASK": 0.642}], "agreement": {"margin": 0.01, "all methods": {"on_each_member's_sign": {"agree": 6, "disagree": 0}, "on_each_pair's_order": {"agree": 14, "disagree": 0, "too_close_to_tell": 1}}, "r2SCAN against HSE06": {"on_each_member's_sign": {"agree": 6, "disagree": 0}, "on_each_pair's_order": {"agree": 14, "disagree": 0, "too_close_to_tell": 1}, "mean_difference": -0.00617, "mean_absolute_difference_as_percent_of_the_mean_size": 2.5, "mean_absolute_difference_in_changes_between_members_as_percent_of_their_mean_size": 2.7}, "TASK against HSE06": {"on_each_member's_sign": {"agree": 6, "disagree": 0}, "on_each_pair's_order": {"agree": 14, "disagree": 0, "too_close_to_tell": 1}, "mean_difference": 0.00983, "mean_absolute_difference_as_percent_of_the_mean_size": 4.5, "mean_absolute_difference_in_changes_between_members_as_percent_of_their_mean_size": 6.8}}}]}